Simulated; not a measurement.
{"material": "amorphous SiO₂/largely crystalline HfO₂ with an oxide layer of 50% B and 50% Ra", "family": "dipole layers between amorphous silica and largely crystalline hafnia", "design": {"dopant": "Ra", "codopant": "B", "share": 50}, "added_cations_1e14_per_cm2": {"B": 3.63, "Ra": 3.63}, "method": "Learned potentials made this structure. NEP89 quenched the two films, and PET-MAD relaxed them, and then, with every mass set to 25 u, melted the middle of the stack at 5000 K, held it at 3200 K for 4.5 ps, cooled it to 1400 K in 9 ps and then to 100 K, and relaxed it. r²SCAN at 500 eV (PAW, Γ point, dipole correction) then relaxed it for up to 12 steps, towards 0.12 eV/Å. Atoms tagged 0 stayed where the potentials put them, and those tagged 2 moved as one body. The undoped stacks' and crystalline oxides' values were calculated beforehand in the DFT code, with the same PAW files. A threshold shift is the vacuum step of a blank, which is the same stack with a layer of HfO₂, less this stack's.", "check_against_measurements": "This method missed its check: for six elements, differences between mean shifts were 0.32 V off, where 0.25 was allowed and predicting no change gives 0.44. That supports a large change's direction, and not its size. The other quantities are unchecked. No measured shift was compared for B. No measured shift was compared for Ra.", "limits": "There is no silicon channel, gate metal or fixed charge, and the layer was put at the interface by hand. The potentials have no explicit long-range electrostatics. PET-MAD's energies favour large dipoles more than r²SCAN's do, so it probably exaggerates differences between layers. The slab's free faces can set its gap. The melt's height is fixed by an assumed volume for each oxide, which the added thickness mostly repeats.", "note": "This is one small glass. Its step scatters from glass to glass by 0.6 to 1.2 V, depending on the layer, so only the mean of many is a prediction. A state's shares are as the DFT code divides it among the atoms, and another division would give other shares.", "zero_of_the_shifts": "The blank only adds HfO₂ to HfO₂, which should shift nothing, yet its vacuum step lies 0.26 ± 0.05 V from that of the stack with no layer, for an unknown cause. So the zero of these shifts is unsure by about that much, and those from the blank were mostly more negative than the measured ones.", "threshold_shift_of_all_cells_V": {"mean": -0.933, "standard_error": 0.08, "cells": 128, "mean_from_the_stack_with_no_layer": -0.669}, "r2SCAN": {"vacuum_step_hafnia_less_silica_eV": -0.354, "slab_gap_eV": 4.275, "highest_filled_state_shares": {"O": 0.93, "Si": 0.0, "Hf": 0.01, "B": 0.04, "Ra": 0.03}, "lowest_empty_state_shares": {"O": 0.66, "Si": 0.14, "Hf": 0.05, "B": 0.02, "Ra": 0.12}, "threshold_shift_V": -1.574, "largest_force_left_eV_per_angstrom": 0.119, "dopants": {"B": {"effective_coordination_number": 2.89, "oxygen_bond_angstrom": 1.376, "share_of_its_oxygens_on_Si": 0.22, "share_of_its_oxygens_on_Hf": 0.22}, "Ra": {"effective_coordination_number": 6.19, "oxygen_bond_angstrom": 2.81, "share_of_its_oxygens_on_Si": 0.09, "share_of_its_oxygens_on_Hf": 0.83}}, "Si_O_Si_bridges": 46, "oxygens_on_one_Si": 4, "O_O_bonds": 0}, "structure_from_the_learned_potentials": {"cell_angstrom": [10.5, 10.5, 29.0], "elements": "O O O O Si O O Si Si Si O O Si O O O O Si Si O O O O O Si Si O Si O O O O O Si Si Si O Si Si Si Si O O O O O O Si O O O O O O O O O O Si Si Si O O Si O O Si O O O Si O O O O O Hf O O Hf O O O O Hf O O O O O O O Hf O Hf O Hf O O Hf O O Hf Hf Hf Hf O Hf Hf O O Hf O O Hf O O O O O O Hf Hf O Hf O O O O O Hf Hf Hf O O Hf O Hf O O Hf O O O B O Ra O O Ra Ra O O O B Ra B O B O O O", "tags": "101101000001100010010001011001010111111110001101100101011110111010010001211112222122122111112211122211121112211212122121211121121212222212211222111111111111111111", "positions_angstrom": [[5.462, 7.722, 10.379], [8.428, 9.501, 7.208], [1.165, 2.488, 9.474], [1.223, 6.44, 12.654], [6.46, 1.243, 5.731], [7.515, 6.89, 11.797], [7.334, 5.438, 5.448], [0.918, 10.482, 6.246], [5.293, 10.36, 7.976], [8.407, 6.592, 5.907], [3.147, 2.494, 5.814], [1.548, 5.553, 10.262], [6.941, 8.06, 10.859], [2.041, 4.934, 5.785], [6.105, 4.55, 7.698], [6.341, 0.931, 7.324], [5.32, 10.405, 9.589], [0.314, 2.493, 8.058], [7.405, 8.448, 7.903], [2.165, 10.128, 9.666], [0.814, 1.424, 6.968], [8.409, 8.034, 5.076], [5.873, 8.886, 7.515], [4.774, 5.308, 9.859], [0.693, 5.272, 6.652], [6.455, 0.257, 10.72], [6.115, 1.538, 11.626], [3.574, 0.929, 5.86], [9.287, 2.164, 8.451], [4.822, 2.843, 9.78], [3.861, 0.274, 7.335], [3.744, 0.857, 11.381], [2.281, 0.068, 5.348], [0.804, 9.499, 9.05], [2.493, 7.567, 12.713], [0.753, 5.244, 11.603], [4.167, 3.101, 12.534], [1.613, 6.794, 9.249], [9.135, 1.196, 9.726], [8.569, 5.921, 12.53], [2.422, 10.488, 11.206], [7.872, 6.982, 7.399], [10.147, 10.115, 5.297], [5.003, 0.852, 5.061], [6.826, 9.48, 11.65], [0.628, 8.009, 9.665], [0.218, 3.897, 7.317], [4.68, 2.198, 11.287], [1.297, 1.025, 11.783], [9.927, 5.966, 5.881], [1.153, 6.205, 7.88], [3.646, 6.776, 11.9], [7.592, 0.254, 5.071], [2.356, 9.097, 12.071], [3.555, 4.084, 7.825], [7.667, 0.683, 9.79], [1.982, 5.386, 15.291], [7.834, 4.476, 12.969], [0.7, 2.354, 11.053], [6.264, 4.364, 6.066], [4.237, 6.725, 10.366], [10.1, 10.409, 9.578], [3.143, 7.308, 9.316], [4.898, 4.13, 8.739], [9.595, 2.084, 11.023], [6.743, 2.852, 5.617], [3.355, 4.049, 6.199], [1.086, 3.683, 11.889], [0.94, 9.397, 7.45], [4.732, 4.597, 5.511], [8.635, 9.6, 5.598], [7.741, 8.365, 9.492], [4.542, 9.6, 22.123], [5.782, 10.219, 18.776], [8.168, 0.856, 20.12], [8.34, 4.402, 20.336], [7.352, 6.236, 19.83], [7.311, 0.853, 23.883], [2.013, 9.598, 21.917], [0.771, 2.6, 23.505], [7.311, 7.856, 23.895], [2.768, 7.877, 20.154], [7.311, 4.349, 23.889], [4.868, 4.354, 23.932], [9.736, 7.732, 17.652], [4.867, 7.848, 23.934], [4.546, 2.602, 22.118], [8.589, 7.838, 20.328], [6.693, 1.777, 16.284], [0.683, 4.195, 19.746], [3.246, 4.304, 20.314], [6.048, 5.142, 18.74], [6.016, 2.6, 23.512], [9.789, 9.599, 22.126], [2.425, 3.751, 16.126], [4.494, 0.838, 16.3], [7.414, 2.677, 19.762], [4.869, 0.852, 23.934], [7.262, 6.109, 21.934], [6.014, 9.6, 23.515], [8.36, 6.136, 18.115], [6.057, 7.77, 19.7], [0.496, 6.653, 14.887], [0.766, 6.1, 23.508], [1.781, 2.535, 19.836], [1.951, 6.013, 19.82], [0.32, 6.47, 18.849], [3.428, 7.85, 22.403], [6.01, 6.101, 23.515], [0.651, 1.001, 19.589], [0.369, 9.094, 18.563], [8.675, 7.852, 22.416], [2.975, 2.608, 18.141], [7.261, 9.602, 21.93], [4.368, 4.208, 18.564], [4.545, 6.102, 22.115], [10.123, 4.354, 23.936], [2.958, 9.934, 18.035], [2.064, 7.853, 23.881], [0.658, 3.403, 17.07], [9.791, 6.104, 22.122], [9.965, 4.634, 18.131], [4.333, 0.917, 18.37], [2.401, 7.846, 14.282], [3.431, 4.351, 22.4], [3.244, 0.89, 20.231], [5.244, 2.167, 14.433], [2.018, 2.603, 21.917], [9.898, 3.636, 14.042], [2.064, 4.347, 23.874], [1.796, 9.748, 19.694], [3.433, 0.85, 22.4], [8.679, 4.352, 22.415], [10.124, 0.852, 23.934], [9.794, 2.604, 22.122], [0.769, 9.598, 23.507], [10.04, 5.845, 16.43], [8.681, 0.852, 22.412], [2.064, 0.848, 23.871], [3.083, 5.773, 18.2], [7.329, 9.388, 19.716], [2.015, 6.107, 21.921], [10.122, 7.848, 23.939], [7.266, 2.606, 21.928], [8.633, 3.482, 13.441], [9.669, 5.449, 11.428], [2.101, 10.336, 15.136], [8.39, 2.143, 13.689], [0.147, 8.336, 15.915], [4.584, 7.851, 17.62], [9.311, 0.842, 17.215], [10.449, 1.297, 14.824], [8.182, 9.036, 17.905], [8.472, 3.165, 18.096], [9.72, 2.207, 14.252], [7.028, 4.333, 16.008], [5.513, 1.566, 15.696], [4.41, 4.132, 16.549], [4.084, 2.626, 13.85], [9.243, 6.556, 13.819], [5.531, 2.517, 19.127], [2.894, 2.606, 14.532]]}, "structure_after_r2SCAN": {"cell_angstrom": [10.5, 10.5, 29.0], "elements": "O O O O Si O O Si Si Si O O Si O O O O Si Si O O O O O Si Si O Si O O O O O Si Si Si O Si Si Si Si O O O O O O Si O O O O O O O O O O Si Si Si O O Si O O Si O O O Si O O O O O Hf O O Hf O O O O Hf O O O O O O O Hf O Hf O Hf O O Hf O O Hf Hf Hf Hf O Hf Hf O O Hf O O Hf O O O O O O Hf Hf O Hf O O O O O Hf Hf Hf O O Hf O Hf O O Hf O O O B O Ra O O Ra Ra O O O B Ra B O B O O O", "tags": "101101000001100010010001011001010111111110001101100101011110111010010001211112222122122111112211122211121112211212122121211121121212222212211222111111111111111111", "positions_angstrom": [[5.443, 7.739, 10.327], [8.428, 9.501, 7.208], [1.158, 2.511, 9.474], [1.207, 6.508, 12.637], [6.46, 1.243, 5.731], [7.478, 6.95, 11.766], [7.334, 5.438, 5.448], [0.918, 10.482, 6.246], [5.293, 10.36, 7.976], [8.407, 6.592, 5.907], [3.147, 2.494, 5.814], [1.5, 5.564, 10.268], [6.904, 8.109, 10.836], [2.041, 4.934, 5.785], [6.105, 4.55, 7.698], [6.341, 0.931, 7.324], [5.321, 10.428, 9.58], [0.314, 2.493, 8.058], [7.405, 8.448, 7.903], [2.139, 10.159, 9.653], [0.814, 1.424, 6.968], [8.409, 8.034, 5.076], [5.873, 8.886, 7.515], [4.748, 5.318, 9.85], [0.693, 5.272, 6.652], [6.426, 0.308, 10.73], [6.076, 1.576, 11.647], [3.574, 0.929, 5.86], [9.287, 2.164, 8.451], [4.836, 2.85, 9.769], [3.861, 0.274, 7.335], [3.733, 0.88, 11.346], [2.281, 0.068, 5.348], [0.784, 9.511, 9.053], [2.479, 7.614, 12.734], [0.728, 5.288, 11.634], [4.094, 3.174, 12.484], [1.588, 6.799, 9.258], [9.128, 1.214, 9.741], [8.544, 6.027, 12.535], [2.404, 10.514, 11.197], [7.872, 6.982, 7.399], [10.147, 10.115, 5.297], [5.003, 0.852, 5.061], [6.774, 9.515, 11.64], [0.601, 8.019, 9.652], [0.218, 3.897, 7.317], [4.646, 2.238, 11.292], [1.291, 1.056, 11.772], [9.927, 5.966, 5.881], [1.153, 6.205, 7.88], [3.648, 6.821, 11.915], [7.592, 0.254, 5.071], [2.352, 9.124, 12.042], [3.555, 4.084, 7.825], [7.648, 0.742, 9.822], [1.797, 5.47, 15.215], [7.734, 4.652, 13.022], [0.697, 2.394, 11.063], [6.264, 4.364, 6.066], [4.217, 6.739, 10.375], [10.065, 10.41, 9.568], [3.117, 7.31, 9.323], [4.898, 4.13, 8.739], [9.595, 2.107, 11.025], [6.743, 2.852, 5.617], [3.355, 4.049, 6.199], [1.076, 3.723, 11.891], [0.94, 9.397, 7.45], [4.732, 4.597, 5.511], [8.635, 9.6, 5.598], [7.735, 8.406, 9.485], [4.328, 9.808, 22.118], [5.589, 10.437, 18.798], [7.995, 1.06, 20.122], [8.09, 4.608, 20.335], [7.148, 6.453, 19.808], [7.097, 1.062, 23.878], [1.799, 9.807, 21.912], [0.557, 2.809, 23.5], [7.097, 8.065, 23.889], [2.592, 8.078, 20.139], [7.097, 4.557, 23.884], [4.654, 4.563, 23.926], [9.558, 7.922, 17.666], [4.654, 8.057, 23.929], [4.332, 2.811, 22.113], [8.407, 8.029, 20.319], [6.535, 1.978, 16.336], [0.487, 4.385, 19.754], [3.064, 4.519, 20.302], [5.761, 5.527, 18.649], [5.802, 2.809, 23.507], [9.576, 9.808, 22.121], [2.26, 3.864, 16.082], [4.334, 1.029, 16.279], [7.237, 2.862, 19.737], [4.655, 1.061, 23.929], [7.048, 6.317, 21.929], [5.801, 9.808, 23.51], [8.189, 6.316, 18.099], [5.89, 8.012, 19.765], [0.392, 6.828, 14.927], [0.552, 6.309, 23.503], [1.614, 2.744, 19.826], [1.758, 6.22, 19.806], [0.124, 6.648, 18.849], [3.214, 8.059, 22.398], [5.796, 6.31, 23.51], [0.496, 1.214, 19.558], [0.148, 9.269, 18.646], [8.461, 8.061, 22.411], [2.792, 2.818, 18.117], [7.047, 9.81, 21.925], [4.163, 4.448, 18.522], [4.331, 6.311, 22.11], [9.909, 4.563, 23.931], [2.757, 10.175, 18.023], [1.85, 8.062, 23.876], [0.489, 3.589, 17.072], [9.577, 6.312, 22.117], [9.794, 4.812, 18.126], [4.165, 1.135, 18.354], [2.396, 7.936, 14.289], [3.217, 4.56, 22.395], [3.07, 1.116, 20.23], [5.147, 2.373, 14.446], [1.804, 2.812, 21.912], [9.825, 3.761, 13.939], [1.85, 4.556, 23.869], [1.621, 9.951, 19.678], [3.219, 1.059, 22.395], [8.465, 4.561, 22.41], [9.91, 1.06, 23.929], [9.58, 2.813, 22.117], [0.556, 9.807, 23.502], [9.883, 6.032, 16.411], [8.467, 1.06, 22.407], [1.85, 1.057, 23.866], [2.83, 5.959, 18.164], [7.158, 9.598, 19.701], [1.801, 6.316, 21.916], [9.908, 8.057, 23.933], [7.052, 2.815, 21.923], [8.521, 3.629, 13.45], [9.64, 5.489, 11.46], [1.989, 10.46, 15.183], [8.236, 2.316, 13.748], [0.08, 8.514, 15.96], [4.419, 8.062, 17.692], [9.231, 1.021, 17.243], [10.342, 1.457, 14.79], [7.985, 9.201, 17.893], [8.299, 3.37, 18.101], [9.605, 2.351, 14.217], [6.831, 4.557, 16.026], [5.377, 1.762, 15.722], [4.202, 4.328, 16.511], [3.984, 2.757, 13.836], [9.206, 6.768, 13.766], [5.355, 2.78, 19.103], [2.776, 2.736, 14.467]]}, "run_times": ["melt and quench of 2 cells with the learned potential PET-MAD, 64 runs (162 atoms): 3,363 to 5,382 s each on 4 vCPUs (AMD EPYC).", "r²SCAN relaxation, 128 runs (162 atoms): 277 to 1,927 s each on 16 vCPUs (AMD EPYC, Intel Xeon).", "HSE06 single point, 4 runs (162 atoms): 402 to 919 s each on 16 vCPUs (AMD EPYC, Intel Xeon)."]}